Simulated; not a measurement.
{"material": "Ni(111) on LaPO₄(010) (monazite structure)", "family": "metal films on oxides and halides", "design": {"metal": "Ni(111)", "substrate": "LaPO4(010)"}, "interface": "Ni(111) on LaPO₄(010) (monazite structure)", "metal_structure": "fcc", "model": "A clean film on a clean face, at 0 K. It is strained to a common cell with at least six of its atoms to a layer, and never to a smaller one or a multiple of that, even where the two lattices match, so it usually meets the face at many different sites. The work of adhesion is the work to part them, or twice the metal's surface energy if that is less. The contact angle follows from it by the Young–Dupré equation.", "method": "r²SCAN+rVV10 with PAW at 450 eV, in the DFT code. The learned potential PET-MAD searched for the face's reconstruction and the film's placing, and DFT relaxed the lowest that it found, with the ceramic's lower half held and the film's outer layers rigid. There is no dipole correction. Each material's crystal and surface energy, and an insulator's band edges, were calculated once beforehand, and aren't among this design's timed runs.", "check_against_measurements": {"summary": "The work of adhesion was compared with published wetting, mostly read at second hand (Harding 1970, Ogino 1973, Li 1992, Gladkikh 2015, and others). Nearly all is of liquid drops, whose works were divided by 0.78, the median ratio of the liquids' measured tensions to the calculated surface energies. On 46 pairs, changes were 0.73 J/m² off, against 0.84 for predicting none, but changes of substrate alone were no better than predicting none, and Fe, Co and Ni on silica came out about 1 J/m² too low. So the least change is supported only for a change of metal. A single contact angle, fitted to all pairs, does better, at 0.60. Pairs that reacted in the laboratory were left out, though some are allowed here, such as Ti on MgO. The angle was not scored, and the height and the barrier are unchecked. Three pairs that were found later, on Y₂O₃ and BaTiO₃, were missed by 0.4 to 0.6 J/m², and leave those figures nearly as they are. Only 16 of the listed crystals were compared, so the rest are unchecked, as are films of Sb, Bi and compounds.", "properties": {"work of adhesion": {"bar": "missed, with an error in a change of 0.73 J/m² where at most 0.45 was allowed, and 73% of signs right where 80% were needed", "least_change_taken_as_resolved": "0.8 J/m²"}}, "failed": {"a work of adhesion's change between two substrates": "an error in a change of 0.68 J/m², against a bar of 0.45 and 0.60 for predicting no change"}}, "known_limit": "The work to part is the strained film's, while the metal's surface energy is the unstrained one. The contact angle, the cap on the work of adhesion and any interface energy therefore mix the two, and may be biased where the strain changes the film's area by over 5%, as it does in this cell. The size of that bias wasn't calculated.", "warnings": ["The pair was screened for reactions by a potential with no spin, which can miss this metal's."], "work_of_adhesion_J_per_m2": 0.79, "work_to_part_J_per_m2": 0.79, "work_to_part_before_sides_relax_J_per_m2": 0.96, "work_to_part_by_PET_MAD_J_per_m2": 0.48, "given_back_as_sides_relax_J_per_m2": {"film": 0.05, "ceramic": 0.11}, "contact_angle_degrees": 133, "metal_surface_energy_J_per_m2": 2.47, "ceramic_surface_energy_mean_of_both_faces_J_per_m2": 0.8, "first_layer_above_highest_ceramic_atom_angstrom": 1.71, "first_layer_to_nearest_ceramic_atom": {"Ni–O": {"least_angstrom": 1.96, "mean_angstrom": 2.84, "film_atoms": 23, "film_atoms_near_the_least": 6, "near_means_within_angstrom": 0.35}, "Ni–La": {"least_angstrom": 2.85, "mean_angstrom": 3.69, "film_atoms": 23, "film_atoms_near_the_least": 3, "near_means_within_angstrom": 0.35}, "Ni–P": {"least_angstrom": 3.02, "mean_angstrom": 3.8, "film_atoms": 23, "film_atoms_near_the_least": 7, "near_means_within_angstrom": 0.35}}, "in_the_top_angstrom_of_a_cell_of_the_bare_face": "2 O and 1 P", "area_angstrom2": 129.4, "film_principal_strains": [0.0678, 0.0123], "angle_as_laid_between_film_shortest_in_plane_bond_and_face_shortest_repeat_degrees": 27.0, "k_mesh": [4, 2, 1], "electron_barrier_with_HSE06_edges_eV": 3.53, "ceramic_HSE06_gap_on_its_mesh_eV": 7.56, "barrier_range_over_the_middle_atoms_eV": 0.3, "barrier_definition": "The bulk's HSE06 conduction edge, lined up on the electrostatic potential at the slab's middle atoms, less the slab's r²SCAN+rVV10 Fermi level. The range is the span of those atoms' line-ups. That span is between single sites of a thin, relaxed slab, and isn't the mean's error. In 173 test designs the innermost atoms alone moved the mean by at most about 0.25 eV.", "bulk_HSE06_and_r2SCAN_edges_seconds_on_16_CPUs": 391, "crystals": ["LaPO₄ is indexed in P21/c, with a = 6.492 Å, b = 7.067 Å, c = 8.277 Å, β = 126.6°, as DFT relaxed it. It started from the Crystallography Open Database's entry 9001647, which PET-MAD relaxed first."], "structure_relaxed_by_PET_MAD": {"cell_angstrom": [[-4.403, -5.209, 0.0], [16.026, -10.419, 0.0], [0.0, 0.0, 32.461]], "elements": ["O", "O", "O", "O", "O", "O", "La", "La", "La", "P", "P", "P", "O", "O", "O", "O", "O", "O", "O", "O", "O", "O", "O", "O", "P", "P", "P", "La", "La", "La", "O", "O", "O", "O", "O", "O", "O", "O", "O", "O", "O", "O", "La", "La", "La", "P", "P", "P", "O", "O", "O", "O", "O", "O", "O", "O", "O", "O", "O", "O", "P", "P", "P", "La", "La", "La", "O", "O", "O", "O", "O", "O", "O", "O", "O", "O", "O", "O", "La", "La", "La", "P", "P", "P", "O", "O", "O", "O", "O", "O", "O", "O", "O", "O", "O", "O", "P", "P", "P", "La", "La", "La", "O", "O", "O", "O", "O", "O", "O", "O", "O", "O", "O", "O", "La", "La", "La", "P", "P", "P", "O", "O", "O", "O", "O", "O", "O", "O", "O", "O", "O", "O", "P", "P", "P", "La", "La", "La", "O", "O", "O", "O", "O", "O", "Ni", "Ni", "Ni", "Ni", "Ni", "Ni", "Ni", "Ni", "Ni", "Ni", "Ni", "Ni", "Ni", "Ni", "Ni", "Ni", "Ni", "Ni", "Ni", "Ni", "Ni", "Ni", "Ni", "Ni", "Ni", "Ni", "Ni", "Ni", "Ni", "Ni", "Ni", "Ni", "Ni", "Ni", "Ni", "Ni", "Ni", "Ni", "Ni", "Ni", "Ni", "Ni", "Ni", "Ni", "Ni", "Ni", "Ni", "Ni", "Ni", "Ni", "Ni", "Ni", "Ni", "Ni", "Ni", "Ni", "Ni", "Ni", "Ni", "Ni", "Ni", "Ni", "Ni", "Ni", "Ni", "Ni", "Ni", "Ni", "Ni", "Ni", "Ni", "Ni", "Ni", "Ni", "Ni", "Ni", "Ni", "Ni", "Ni", "Ni", "Ni", "Ni", "Ni", "Ni", "Ni", "Ni", "Ni", "Ni", "Ni", "Ni", "Ni", "Ni"], "positions_angstrom": [[6.541, -5.684, 5.5], [-1.736, -5.684, 5.5], [10.416, -10.893, 5.5], [8.934, -6.499, 6.146], [0.657, -6.499, 6.146], [12.808, -11.709, 6.146], [5.42, -3.864, 6.584], [-2.857, -3.864, 6.584], [9.294, -9.073, 6.584], [7.428, -6.452, 6.48], [-0.849, -6.452, 6.48], [11.302, -11.661, 6.48], [7.369, -10.659, 6.805], [3.495, -5.45, 6.805], [15.646, -10.659, 6.805], [7.01, -7.938, 6.654], [3.136, -2.728, 6.654], [10.884, -13.147, 6.654], [3.155, -8.014, 6.962], [-0.72, -2.805, 6.962], [11.432, -8.014, 6.962], [7.35, -5.627, 7.815], [-0.926, -5.627, 7.815], [11.225, -10.836, 7.815], [3.487, -6.699, 7.71], [-0.388, -1.489, 7.71], [7.361, -11.908, 7.71], [5.243, -9.479, 7.718], [1.369, -4.27, 7.718], [13.52, -9.479, 7.718], [4.874, -6.979, 8.296], [1.0, -1.769, 8.296], [8.749, -12.188, 8.296], [6.303, -11.581, 8.793], [2.429, -6.371, 8.793], [14.58, -11.581, 8.793], [5.241, -4.038, 8.957], [-3.036, -4.038, 8.957], [9.115, -9.247, 8.957], [6.698, -8.7, 9.569], [2.824, -3.491, 9.569], [10.573, -13.91, 9.569], [6.357, -6.073, 10.035], [-1.92, -6.073, 10.035], [10.231, -11.283, 10.035], [8.152, -8.757, 10.058], [4.278, -3.548, 10.058], [12.026, -13.967, 10.058], [4.196, -9.74, 10.044], [0.321, -4.531, 10.044], [12.473, -9.74, 10.044], [8.495, -7.334, 10.494], [0.218, -7.334, 10.494], [12.369, -12.543, 10.494], [4.413, -7.331, 10.982], [0.538, -2.122, 10.982], [8.287, -12.54, 10.982], [4.383, -4.588, 11.201], [12.132, -15.007, 11.201], [8.257, -9.798, 11.201], [4.04, -8.786, 11.26], [0.166, -3.577, 11.26], [12.317, -8.786, 11.26], [6.1, -11.353, 11.27], [2.226, -6.144, 11.27], [14.377, -11.353, 11.27], [2.534, -8.741, 11.612], [-1.34, -3.531, 11.612], [10.811, -8.741, 11.612], [4.926, -9.386, 12.364], [1.051, -4.177, 12.364], [13.203, -9.386, 12.364], [6.697, -6.242, 12.478], [-1.58, -6.242, 12.478], [10.572, -11.452, 12.478], [9.082, -6.892, 13.235], [0.799, -6.891, 13.246], [12.967, -12.102, 13.219], [5.514, -4.276, 13.575], [-2.758, -4.287, 13.569], [9.39, -9.484, 13.565], [7.58, -6.831, 13.587], [-0.704, -6.832, 13.595], [11.467, -12.044, 13.574], [7.201, -11.012, 13.632], [3.344, -5.81, 13.674], [-0.527, -0.613, 13.671], [7.201, -8.28, 13.89], [3.316, -3.071, 13.898], [11.086, -13.492, 13.866], [3.107, -8.27, 14.374], [-0.767, -3.075, 14.385], [11.401, -8.256, 14.389], [7.431, -5.871, 14.8], [-0.858, -5.874, 14.808], [11.341, -11.081, 14.792], [3.455, -6.85, 14.82], [-0.435, -1.648, 14.824], [7.348, -12.032, 14.791], [5.263, -9.535, 14.805], [1.381, -4.347, 14.819], [13.541, -9.542, 14.788], [4.928, -6.929, 15.262], [1.031, -1.724, 15.287], [8.835, -12.073, 15.185], [6.436, -11.516, 15.92], [2.524, -6.35, 15.937], [14.634, -11.567, 15.919], [5.265, -4.082, 16.069], [-2.98, -4.084, 16.05], [9.194, -9.247, 16.037], [6.749, -8.647, 16.626], [2.826, -3.464, 16.633], [10.598, -13.871, 16.529], [6.342, -6.159, 17.125], [-1.969, -6.191, 17.147], [10.263, -11.358, 17.073], [8.184, -8.859, 17.149], [4.251, -3.697, 17.176], [11.989, -14.147, 17.126], [4.062, -9.858, 17.013], [0.322, -4.839, 17.127], [12.423, -9.932, 17.114], [8.548, -7.502, 17.786], [0.201, -7.562, 17.84], [12.32, -12.811, 17.828], [4.496, -7.574, 18.086], [0.535, -2.473, 18.074], [8.46, -12.744, 17.909], [4.274, -4.898, 18.138], [-4.049, -4.961, 18.046], [8.242, -10.052, 18.12], [4.105, -9.035, 18.311], [0.162, -3.927, 18.358], [12.569, -8.979, 18.317], [6.291, -11.65, 18.398], [2.303, -6.442, 18.426], [14.427, -11.732, 18.414], [2.674, -9.037, 18.908], [-1.32, -3.989, 18.783], [11.205, -8.914, 19.048], [5.122, -9.737, 19.228], [1.109, -4.52, 19.444], [13.709, -9.545, 19.174], [-1.95, -6.619, 21.13], [-1.89, -9.115, 21.111], [0.347, -10.269, 21.094], [2.618, -11.425, 21.141], [4.869, -12.532, 21.168], [7.064, -13.678, 21.025], [9.51, -14.765, 21.086], [-4.214, -5.455, 21.144], [-4.096, -10.526, 21.117], [-1.807, -11.648, 21.221], [0.449, -12.699, 21.159], [2.73, -13.88, 21.173], [4.927, -15.048, 21.142], [7.242, -16.194, 21.161], [9.571, -17.265, 21.195], [-4.185, -7.873, 21.19], [0.302, -7.782, 21.117], [2.54, -8.916, 20.968], [4.906, -10.04, 21.112], [7.187, -11.181, 21.2], [5.068, -17.472, 21.149], [7.372, -18.62, 21.14], [-6.356, -9.316, 20.99], [-2.764, -5.347, 23.015], [-2.724, -7.856, 23.055], [-0.485, -9.003, 23.022], [1.822, -10.122, 23.008], [4.109, -11.245, 23.037], [6.375, -12.431, 23.038], [8.613, -13.541, 23.001], [10.908, -14.658, 23.028], [-4.972, -9.219, 23.025], [-2.682, -10.36, 23.066], [-0.373, -11.486, 23.07], [1.878, -12.629, 23.063], [4.146, -13.77, 23.07], [6.427, -14.901, 23.038], [8.718, -16.01, 23.048], [-5.002, -6.711, 23.07], [-0.485, -6.487, 23.017], [1.756, -7.681, 23.032], [-0.392, -13.985, 23.008], [1.906, -15.127, 23.06], [4.222, -16.263, 23.072], [6.494, -17.398, 23.058], [8.781, -18.538, 23.039], [-3.623, -4.139, 24.959], [-3.569, -6.63, 24.959], [-1.287, -7.763, 24.959], [0.994, -8.895, 24.959], [3.276, -10.028, 24.959], [5.558, -11.16, 24.959], [7.84, -12.293, 24.959], [10.121, -13.425, 24.959], [-5.797, -7.989, 24.959], [-3.516, -9.122, 24.959], [-1.234, -10.254, 24.959], [1.048, -11.387, 24.959], [3.33, -12.519, 24.959], [5.611, -13.652, 24.959], [7.893, -14.784, 24.959], [10.175, -15.917, 24.959], [-5.744, -10.481, 24.959], [-3.462, -11.613, 24.959], [-1.18, -12.746, 24.959], [1.102, -13.878, 24.959], [3.383, -15.011, 24.959], [5.665, -16.143, 24.959], [7.947, -17.276, 24.959], [-2.066, -6.555, 26.961], [-2.012, -9.046, 26.961], [0.269, -10.179, 26.961], [2.551, -11.311, 26.961], [4.833, -12.444, 26.961], [7.115, -13.576, 26.961], [9.396, -14.709, 26.961], [-4.348, -5.422, 26.961], [-4.24, -10.405, 26.961], [-1.959, -11.538, 26.961], [0.323, -12.67, 26.961], [2.605, -13.803, 26.961], [4.887, -14.935, 26.961], [7.168, -16.068, 26.961], [9.45, -17.2, 26.961], [-4.294, -7.914, 26.961], [0.216, -7.687, 26.961], [2.498, -8.82, 26.961], [4.779, -9.952, 26.961], [7.061, -11.085, 26.961], [4.94, -17.427, 26.961], [7.222, -18.559, 26.961], [-6.522, -9.273, 26.961]]}, "structure_relaxed_by_DFT": {"cell_angstrom": [[-4.403, -5.209, 0.0], [16.026, -10.419, 0.0], [0.0, 0.0, 32.461]], "elements": ["O", "O", "O", "O", "O", "O", "La", "La", "La", "P", "P", "P", "O", "O", "O", "O", "O", "O", "O", "O", "O", "O", "O", "O", "P", "P", "P", "La", "La", "La", "O", "O", "O", "O", "O", "O", "O", "O", "O", "O", "O", "O", "La", "La", "La", "P", "P", "P", "O", "O", "O", "O", "O", "O", "O", "O", "O", "O", "O", "O", "P", "P", "P", "La", "La", "La", "O", "O", "O", "O", "O", "O", "O", "O", "O", "O", "O", "O", "La", "La", "La", "P", "P", "P", "O", "O", "O", "O", "O", "O", "O", "O", "O", "O", "O", "O", "P", "P", "P", "La", "La", "La", "O", "O", "O", "O", "O", "O", "O", "O", "O", "O", "O", "O", "La", "La", "La", "P", "P", "P", "O", "O", "O", "O", "O", "O", "O", "O", "O", "O", "O", "O", "P", "P", "P", "La", "La", "La", "O", "O", "O", "O", "O", "O", "Ni", "Ni", "Ni", "Ni", "Ni", "Ni", "Ni", "Ni", "Ni", "Ni", "Ni", "Ni", "Ni", "Ni", "Ni", "Ni", "Ni", "Ni", "Ni", "Ni", "Ni", "Ni", "Ni", "Ni", "Ni", "Ni", "Ni", "Ni", "Ni", "Ni", "Ni", "Ni", "Ni", "Ni", "Ni", "Ni", "Ni", "Ni", "Ni", "Ni", "Ni", "Ni", "Ni", "Ni", "Ni", "Ni", "Ni", "Ni", "Ni", "Ni", "Ni", "Ni", "Ni", "Ni", "Ni", "Ni", "Ni", "Ni", "Ni", "Ni", "Ni", "Ni", "Ni", "Ni", "Ni", "Ni", "Ni", "Ni", "Ni", "Ni", "Ni", "Ni", "Ni", "Ni", "Ni", "Ni", "Ni", "Ni", "Ni", "Ni", "Ni", "Ni", "Ni", "Ni", "Ni", "Ni", "Ni", "Ni", "Ni", "Ni", "Ni", "Ni"], "positions_angstrom": [[6.541, -5.684, 5.5], [-1.736, -5.684, 5.5], [10.416, -10.893, 5.5], [8.934, -6.499, 6.146], [0.657, -6.499, 6.146], [12.808, -11.709, 6.146], [5.42, -3.864, 6.584], [-2.857, -3.864, 6.584], [9.294, -9.073, 6.584], [7.428, -6.452, 6.48], [-0.849, -6.452, 6.48], [11.302, -11.661, 6.48], [7.369, -10.659, 6.805], [3.495, -5.45, 6.805], [15.646, -10.659, 6.805], [7.01, -7.938, 6.654], [3.136, -2.728, 6.654], [10.884, -13.147, 6.654], [3.155, -8.014, 6.962], [-0.72, -2.805, 6.962], [11.432, -8.014, 6.962], [7.35, -5.627, 7.815], [-0.926, -5.627, 7.815], [11.225, -10.836, 7.815], [3.487, -6.699, 7.71], [-0.388, -1.489, 7.71], [7.361, -11.908, 7.71], [5.243, -9.479, 7.718], [1.369, -4.27, 7.718], [13.52, -9.479, 7.718], [4.874, -6.979, 8.296], [1.0, -1.769, 8.296], [8.749, -12.188, 8.296], [6.303, -11.581, 8.793], [2.429, -6.371, 8.793], [14.58, -11.581, 8.793], [5.241, -4.038, 8.957], [-3.036, -4.038, 8.957], [9.115, -9.247, 8.957], [6.698, -8.7, 9.569], [2.824, -3.491, 9.569], [10.573, -13.91, 9.569], [6.357, -6.073, 10.035], [-1.92, -6.073, 10.035], [10.231, -11.283, 10.035], [8.152, -8.757, 10.058], [4.278, -3.548, 10.058], [12.026, -13.967, 10.058], [4.196, -9.74, 10.044], [0.321, -4.531, 10.044], [12.473, -9.74, 10.044], [8.495, -7.334, 10.494], [0.218, -7.334, 10.494], [12.369, -12.543, 10.494], [4.413, -7.331, 10.982], [0.538, -2.122, 10.982], [8.287, -12.54, 10.982], [4.383, -4.588, 11.201], [12.132, -15.007, 11.201], [8.257, -9.798, 11.201], [4.04, -8.786, 11.26], [0.166, -3.577, 11.26], [12.317, -8.786, 11.26], [6.1, -11.353, 11.27], [2.226, -6.144, 11.27], [14.377, -11.353, 11.27], [2.534, -8.741, 11.612], [-1.34, -3.531, 11.612], [10.811, -8.741, 11.612], [4.926, -9.386, 12.364], [1.051, -4.177, 12.364], [13.203, -9.386, 12.364], [6.697, -6.242, 12.478], [-1.58, -6.242, 12.478], [10.572, -11.452, 12.478], [9.085, -6.893, 13.228], [0.805, -6.888, 13.237], [12.97, -12.107, 13.208], [5.522, -4.273, 13.578], [-2.755, -4.284, 13.567], [9.392, -9.481, 13.56], [7.584, -6.831, 13.586], [-0.698, -6.833, 13.592], [11.47, -12.049, 13.569], [7.201, -11.015, 13.601], [3.349, -5.811, 13.646], [-0.524, -0.621, 13.636], [7.207, -8.283, 13.888], [3.328, -3.075, 13.893], [11.09, -13.498, 13.864], [3.115, -8.271, 14.366], [-0.761, -3.083, 14.377], [11.404, -8.261, 14.375], [7.434, -5.867, 14.793], [-0.853, -5.873, 14.803], [11.346, -11.081, 14.782], [3.462, -6.846, 14.799], [-0.428, -1.649, 14.796], [7.351, -12.032, 14.763], [5.272, -9.527, 14.791], [1.394, -4.34, 14.802], [13.543, -9.54, 14.775], [4.935, -6.908, 15.243], [1.039, -1.71, 15.258], [8.84, -12.062, 15.151], [6.442, -11.509, 15.891], [2.524, -6.338, 15.907], [14.637, -11.559, 15.885], [5.282, -4.055, 16.064], [-2.989, -4.071, 16.033], [9.196, -9.228, 16.012], [6.751, -8.639, 16.622], [2.838, -3.456, 16.624], [10.588, -13.876, 16.525], [6.351, -6.15, 17.125], [-1.96, -6.174, 17.135], [10.262, -11.356, 17.046], [8.191, -8.852, 17.128], [4.26, -3.688, 17.168], [11.983, -14.144, 17.112], [4.104, -9.886, 16.978], [0.37, -4.843, 17.089], [12.434, -9.949, 17.071], [8.554, -7.497, 17.775], [0.198, -7.558, 17.854], [12.306, -12.8, 17.811], [4.479, -7.567, 18.019], [0.542, -2.445, 18.007], [8.44, -12.744, 17.85], [4.289, -4.897, 18.124], [-4.037, -4.95, 18.043], [8.258, -10.052, 18.093], [4.116, -9.034, 18.258], [0.177, -3.901, 18.292], [12.565, -8.981, 18.266], [6.284, -11.632, 18.355], [2.296, -6.426, 18.38], [14.401, -11.722, 18.349], [2.68, -9.063, 18.832], [-1.312, -3.969, 18.679], [11.2, -8.934, 18.99], [5.144, -9.691, 19.191], [1.106, -4.464, 19.408], [13.707, -9.532, 19.125], [-1.967, -6.599, 21.135], [-1.914, -9.104, 21.095], [0.324, -10.241, 21.068], [2.616, -11.412, 21.14], [4.849, -12.516, 21.167], [7.058, -13.666, 21.025], [9.487, -14.755, 21.078], [-4.226, -5.449, 21.111], [-4.124, -10.506, 21.102], [-1.821, -11.65, 21.211], [0.451, -12.671, 21.129], [2.711, -13.861, 21.149], [4.898, -15.02, 21.124], [7.221, -16.177, 21.154], [9.548, -17.256, 21.193], [-4.202, -7.869, 21.167], [0.262, -7.753, 21.094], [2.529, -8.906, 20.965], [4.889, -10.022, 21.106], [7.169, -11.186, 21.198], [5.044, -17.451, 21.136], [7.334, -18.595, 21.106], [-6.402, -9.308, 21.002], [-2.774, -5.359, 23.034], [-2.732, -7.867, 23.073], [-0.495, -9.007, 23.021], [1.818, -10.124, 23.02], [4.101, -11.248, 23.058], [6.363, -12.42, 23.049], [8.618, -13.538, 23.016], [10.928, -14.66, 23.036], [-4.974, -9.227, 23.039], [-2.691, -10.366, 23.072], [-0.381, -11.49, 23.07], [1.87, -12.634, 23.068], [4.147, -13.771, 23.078], [6.432, -14.898, 23.05], [8.716, -16.006, 23.062], [-5.002, -6.728, 23.06], [-0.499, -6.492, 23.029], [1.741, -7.675, 23.038], [-0.392, -13.983, 23.017], [1.912, -15.131, 23.068], [4.215, -16.26, 23.081], [6.485, -17.393, 23.056], [8.766, -18.533, 23.048], [-3.62, -4.147, 24.994], [-3.566, -6.639, 24.994], [-1.284, -7.771, 24.994], [0.998, -8.904, 24.994], [3.279, -10.036, 24.994], [5.561, -11.169, 24.994], [7.843, -12.301, 24.994], [10.124, -13.434, 24.994], [-5.794, -7.998, 24.994], [-3.512, -9.13, 24.994], [-1.231, -10.263, 24.994], [1.051, -11.395, 24.994], [3.333, -12.528, 24.994], [5.615, -13.66, 24.994], [7.896, -14.793, 24.994], [10.178, -15.925, 24.994], [-5.74, -10.489, 24.994], [-3.459, -11.622, 24.994], [-1.177, -12.754, 24.994], [1.105, -13.887, 24.994], [3.386, -15.019, 24.994], [5.668, -16.152, 24.994], [7.95, -17.284, 24.994], [-2.063, -6.563, 26.996], [-2.009, -9.055, 26.996], [0.273, -10.187, 26.996], [2.554, -11.32, 26.996], [4.836, -12.452, 26.996], [7.118, -13.585, 26.996], [9.4, -14.717, 26.996], [-4.344, -5.431, 26.996], [-4.237, -10.414, 26.996], [-1.956, -11.546, 26.996], [0.326, -12.679, 26.996], [2.608, -13.811, 26.996], [4.89, -14.944, 26.996], [7.172, -16.076, 26.996], [9.453, -17.209, 26.996], [-4.291, -7.922, 26.996], [0.219, -7.696, 26.996], [2.501, -8.828, 26.996], [4.782, -9.961, 26.996], [7.064, -11.093, 26.996], [4.943, -17.435, 26.996], [7.225, -18.568, 26.996], [-6.519, -9.281, 26.996]]}, "run_times": ["search of a film's placings with PET-MAD (236 atoms): 379 s on 16 vCPUs (AMD EPYC).", "r²SCAN+rVV10 relaxation of a slab, 3 runs (92 to 236 atoms): 329 to 1,985 s each on 60 vCPUs (Intel Xeon).", "r²SCAN+rVV10 relaxation of a slab, 2 runs (144 atoms): 124 to 2,212 s each on 16 vCPUs (Intel Xeon).", "r²SCAN+rVV10 levels of a slab (236 atoms): 1,628 s on 60 vCPUs (Intel Xeon)."]}